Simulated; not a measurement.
{"compound": "Hf(C9H13)(C5H5)Cl2", "formula": "C14H18Cl2Hf", "g_per_mol": 435.7, "ligands_with_charges_guessed_from_their_bond_lengths": {"C9H13": "CCCCc1ccc[cH-]1, bound by 5 C in the start", "C5H5": "c1cc[cH-]c1, bound by 5 C in the start", "Cl": "[Cl-], bound by 1 Cl in the start"}, "crystal": "This packing is hypothetical. The start is the measured structure of Zr(C9H13)(C5H5)Cl2 (at 203 K, Huang et al., 2008, doi:10.1021/ma7024557; COD 1504419), with its Zr replaced by Hf. A real crystal of the compound, if there is one, may pack or join in another way, which would probably make it less volatile. As it's used here, it's in Pna2_1 and is made of molecules, with 4 C14H18Cl2Hf in a primitive cell.", "method": "Plane-wave PAW DFT in VASP 6.6.1, at 520 eV, without spin–orbit coupling. rev-vdW-DF2 relaxed the crystal, with its cell and in its starting symmetry unless a mode at Γ proved clearly unstable, and the free molecule. r²SCAN-D4, r²SCAN+rVV10 and, in all but the dearest crystals, PBE0-D4 are single points on those structures. The compound is taken to stay this crystal and to evaporate whole: melting, other crystal forms, the loss of a ligand and decomposition weren't calculated, so a value doesn't show that it can be sublimed. Each molecule is in a cube that keeps it over 9 Å from its images, with a dipole correction. The crystal's k-mesh is 3×2×1 for its energies, in a primitive cell of 6.6×10.4×21.0 Å, and repeats over at least 10.5 Å for its relaxation. PBE0's exact exchange is cut off at 7 Å in both phases. No larger or smaller molecule was tried in the vapour. Its vibrations weren't calculated, so it has no vapour pressure, and the crystal's stability is untested.", "known_errors": ["In a check against measurements, rev-vdW-DF2 met our marks for enthalpies and temperatures, but missed our mark for changes between like compounds. They're mostly halides, carbonyls, cyclopentadienyls and β-diketonates, with no amide or alkoxide. Some vibrations, single points and gases' shapes were redone after its first scores.", "On 69 measured crystals the enthalpy's mean error was 13% in rev-vdW-DF2, 13% in r²SCAN-D4, 19% in r²SCAN+rVV10 and 11% in PBE0-D4, with biases of +8%, +3%, +17% and +3%. Part of that is the measurements', as two of one compound differ by 13% on average, in the 39 that have several. In rev-vdW-DF2 the change between 92 like pairs was off by 14 kJ/mol (81% of its mean size), with the right sign in 40 of the 53 changes of 10 kJ/mol or more.", "On 29, the kelvins at which a measured pressure is reached were off by 8%, 12%, 8% and 12%, in that order of methods, and the pressures by a mean 1.0, 1.6, 1.0 and 1.7 powers of ten. For the 16 metal-organics, hypothetical packings included, log10 of the calculated pressure over the measured one averaged +1.2, +1.9, +0.1 and +2.4, and 9 M(acac)3's entropies of sublimation were 12 to 20% too high, which r²SCAN+rVV10's high enthalpies offset.", "Hypothetical packings were off by 24% in 25 enthalpies and 15% in 6 temperatures, in rev-vdW-DF2. The worst temperature, ZrBr4's, was off by -44%.", "A second DFT program, our DFT code, repeated 44 early crystals' static energies on the same structures. It differed by a mean 1.5% in r²SCAN+rVV10, but was always lower in rev-vdW-DF2: by 4 to 7% for compounds with carbon, and by up to 18% for halides.", "In small crystals, 680 eV (six tested) or finer grids (five) moved the static energies by 0.6% at most. Another 3 Å on the least vacuum and the mesh's least repeat (eleven) moved them by up to 0.3%, or 2% in SbI3. A larger cell for the vibrations moved six crystals' entropies by up to 1.6%, and their lowest optical modes by up to 7%, but in 39 whose first cell had forces of over 0.04 eV/Å it moved the entropy by up to 6%, and in 17 of those a low mode by 10 to 58%. ", "For a random 30 early molecules of over 35 atoms, a longer search of the gas's shapes, from another seed, gained at most 0.6 kJ/mol (0.3% of the static energy). "], "spin": {"net_unpaired_electrons": "0", "about": "No other spin of the crystal's own molecule was calculated."}, "sublimation": [{"change": "Hf(C9H13)(C5H5)Cl2, crystal → Hf(C9H13)(C5H5)Cl2, gas", "static_energy_kJ_per_mol": {"rev-vdW-DF2": 129.4, "r²SCAN-D4": 109.8, "r²SCAN+rVV10": 130.2, "PBE0-D4": 112.1, "range": "20.4 kJ/mol, 17% of their mean size"}, "enthalpy_at_298_K_kJ_per_mol_guessed_as_2RT_less": {"rev-vdW-DF2": 124.4, "r²SCAN-D4": 104.9, "r²SCAN+rVV10": 125.2, "PBE0-D4": 107.1, "range": "20.3 kJ/mol, 18% of their mean size"}}], "parts_of_the_first_static_energy_kJ_per_mol": {"parting_the_rigid_molecules_in_rev-vdW-DF2": 135.9, "their_relaxing_in_the_gas_in_rev-vdW-DF2": -6.5, "the_D4_term_of_r²SCAN-D4": 62.3, "the_D4_term_of_PBE0-D4": 105.2}, "in_rev-vdW-DF2": {"mean_bonds_Å": {"relaxed_crystal": {"Hf–Cl": 2.427, "Hf–C": 2.495}, "gas": {"Hf–Cl": 2.4, "Hf–C": 2.51}}, "crystal": {"density_g_per_cm3": 2.021, "short_contacts_between_molecules_Å": {"Cl···H": 2.61, "H···H": 2.17, "C···H": 2.79, "Hf···Cl": 4.29}, "space_group": "Pna2_1", "hall_symbol": "P 2c -2n", "cell_Å_and_degrees": [6.579, 20.993, 10.37, 90.0, 90.0, 90.0], "fractional_sites": "Hf 0.8237 0.3873 0.8306; Cl 0.0761 0.4714 0.8437; Cl 0.0645 0.3001 0.8166; C 0.3893 0.3937 0.3416; C 0.2413 0.3374 0.3481; C 0.0358 0.3503 0.2831; C 0.0537 0.3594 0.1364; C 0.5576 0.3572 0.6718; C 0.7454 0.3419 0.6122; C 0.5484 0.4249 0.6856; C 0.8545 0.3993 0.5917; C 0.7312 0.4506 0.6355; C 0.5716 0.4237 0.9895; C 0.5420 0.3567 0.9732; C 0.7614 0.4326 0.0522; C 0.7151 0.3254 0.0246; C 0.8532 0.3721 0.0730; H 0.5295 0.3838 0.3960; H 0.3194 0.4370 0.3826; H 0.4345 0.4044 0.2416; H 0.2147 0.3247 0.4503; H 0.3122 0.2950 0.3034; H 0.9650 0.3932 0.3253; H 0.9305 0.3103 0.3023; H 0.1589 0.3989 0.1149; H 0.1223 0.3162 0.0937; H 0.4399 0.3236 0.7005; H 0.7992 0.2940 0.5905; H 0.4219 0.4515 0.7265; H 0.0069 0.4035 0.5517; H 0.7730 0.5007 0.6343; H 0.4654 0.4609 0.9610; H 0.4103 0.3341 0.9292; H 0.8286 0.4782 0.0781; H 0.7424 0.2743 0.0228"}, "gas": {"Hf(C9H13)(C5H5)Cl2": {"search": "The learned potential OrbMol-v2 relaxed 32 shaken starts, with any groups turned, and no other isomer tried. DFT relaxed the shape that it has in the crystal's start, and the potential's lowest. The second ended lower, by 2.2 kJ/mol. One ring was then turned halfway to its next atom and it was relaxed again, which gained under 0.3 kJ/mol, if anything. It was then relaxed again from the form that DFT gave the same ligands on another metal, which lowered it by 1.2 kJ/mol.", "ligand_atoms_at_bonding_distance": "Hf has 10 C and 2 Cl", "dipole_D": 4.29, "structure_Å": "Hf -0.271 -0.453 -0.340; Cl 0.047 -0.827 2.011; Cl -1.900 -2.168 -0.736; C 3.477 3.304 2.984; C 1.953 3.202 3.006; C 1.384 2.618 1.713; C -0.141 2.499 1.739; C 0.897 -1.675 -2.196; C 1.354 -2.266 -0.984; C 1.357 -0.338 -2.232; C 2.109 -1.296 -0.282; C 2.095 -0.094 -1.036; C -1.225 1.371 -1.696; C -2.304 0.913 -0.898; C -0.275 1.992 -0.827; C -2.004 1.210 0.453; C -0.758 1.908 0.505; H 3.870 3.721 3.922; H 3.820 3.951 2.160; H 3.936 2.312 2.840; H 1.514 4.201 3.181; H 1.634 2.571 3.854; H 1.819 1.615 1.549; H 1.701 3.248 0.861; H -0.446 1.896 2.611; H -0.580 3.505 1.890; H 0.271 -2.159 -2.941; H 1.127 -3.272 -0.641; H 1.182 0.378 -3.032; H 2.567 -1.430 0.693; H 2.587 0.837 -0.763; H -1.154 1.296 -2.779; H -3.173 0.369 -1.253; H 0.650 2.471 -1.140; H -2.606 0.938 1.317"}}}, "run_times": ["r²SCAN single point on a molecule, to choose its spin, in VASP (35 atoms): 62 s on 16 vCPUs (AMD EPYC).", "rev-vdW-DF2 relaxation of a crystal and its cell in VASP (140 atoms): 2,522 s on 16 vCPUs (AMD EPYC).", "single points on a crystal, up to r²SCAN+rVV10, in VASP (140 atoms): 660 s on 16 vCPUs (AMD EPYC).", "single points on a crystal, up to PBE0, in VASP (140 atoms): 4,611 s on 16 vCPUs (AMD EPYC).", "rev-vdW-DF2 single point on a molecule in its crystal's shape, in VASP (35 atoms): 185 s on 16 vCPUs (AMD EPYC).", "a search of a molecule's shapes, with the learned potential OrbMol-v2 (35 atoms): 155 s on 8 vCPUs (Intel Xeon).", "rev-vdW-DF2 relaxation of a molecule in VASP, 4 runs (35 atoms): 889 to 2,439 s each on 16 vCPUs (AMD EPYC, Intel Xeon).", "single points on a molecule, up to r²SCAN+rVV10, in VASP (35 atoms): 863 s on 16 vCPUs (AMD EPYC).", "single points on a molecule, up to PBE0, in VASP (35 atoms): 438 s on 16 vCPUs (AMD EPYC)."]}